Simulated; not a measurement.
{"formula": "Ag2CdSnTe3S", "space_group": "Cm", "property": "surface energy and band edges", "of": {"face": "(1 1 -1)", "terminations": ["Ag, with Te at 0.46 Å beneath it as cut", "Te, with Sn at 0.64 Å beneath it as cut"]}, "method": {"name": "r²SCAN+rVV10 on a slab, with HSE06 for the band edges that are marked so", "program": "dft", "known_error": "In our tests on ten faces, ionisation energies were on average 0.4 eV off in HSE06 and 0.8 in r²SCAN, and up to 1.1 and 1.7 too low (MgO), and seven faces' affinities 0.3 and 0.4 eV off on average, and up to 0.9 and 1.2; the surface energy is untested."}, "notes": ["The cut breaks 4.5 Ag–Te (2.79 Å), 2.3 Cd–Te (2.85 Å) and 2.3 Sn–Te (2.76 Å) bonds per nm², for the two new faces together.", "The slab's two sides differ, so its energy and stress are their means, and any pair of numbers is in the order of the terminations.", "The slab is bare and stoichiometric. A learned potential (PET-OMat) chose its cut and starting positions, from which r²SCAN+rVV10 relaxed it, with its middle held. A reconstruction may have been missed.", "The remaining notes are on the crystal's structure and ground state.", "The ground state's two gaps alone don't show whether spin–orbit coupling has inverted the bands.", "r²SCAN+rVV10 puts Cu's and Ag's filled d levels too high, so such a compound's gap is typically 0.6 to 1.1 eV too narrow, and can close."], "caution": "Some of these results are doubtful; see the notes after them.", "values": {"mean_surface_energy_J_per_m2": 0.42, "ionisation_energy_eV": [5.45, 5.09], "electron_affinity_eV": [5.22, 4.85], "ionisation_energy_hse06_eV": [5.77, 5.34], "electron_affinity_hse06_eV": [5.11, 4.68], "mean_tensile_surface_stress_averaged_over_directions_N_per_m": 0.6, "outer_atoms_move_out_from_slab_middle_A": [{"Ag": -0.99}, {"Te": -0.22}]}, "structure": {"cell": {"a": 8.717, "b": 8.92, "c": 7.634, "beta": 124.19}, "sites": [["Ag", "4b", 0, 0.2223, 0], ["Cd", "2a", 0.4851, 0, 0.4593], ["Sn", "2a", 0.0106, 0, 0.4704], ["Te", "2a", 0.6248, 0, 0.2001], ["Te", "4b", 0.1201, 0.2478, 0.7316], ["S", "2a", 0.1262, 0, 0.2415]], "relaxed_in": "r²SCAN+rVV10", "starting_structure": "a calculated one from the Open Quantum Materials Database", "slab": {"atoms": 32, "thickness_A": 22.3, "surface_cell": {"a": 6.24, "b": 7.71, "gamma": 66.3}}}, "ground_state": {"method": "r²SCAN+rVV10", "program": "dft", "energy_above_hull_meV_per_atom": 53, "magnetic_order": "none"}, "notes_on_the_results": {"notes": ["Relaxing forms new Te–Te bonds of 2.84 Å.", "It moves Ag atoms by up to 1.2 Å, so the values are of a face that has rearranged, and may no longer end as it was cut.", "The values leave out spin–orbit coupling, which takes the crystal's gap from 0.24 to 0.15 eV, and can move both band edges. If it inverts the bands, the real face may have states that cross the gap."]}, "run_times": {"this_property": ["The learned potential PET-OMat, first guess at the structure, which DFT may not use (8 atoms): 10 s on 4 vCPUs (Intel Xeon).", "The learned potential PET-OMat, screening and relaxations of candidate slabs, 4 runs (at most 128 atoms): from 61 s (1 face) to 5.6 min (13 faces) on 16 vCPUs, summing to 9.3 min.", "r²SCAN+rVV10 single point (24 atoms, 25 k-points, cell with vacuum): 4 s on one H100 GPU.", "r²SCAN+rVV10 single point, 4 runs (8 atoms): from 24 s (128 k-points) to 3.3 min (864 k-points) on 4 vCPUs, summing to 5.4 min.", "r²SCAN+rVV10 single point, 2 runs (32 atoms, cell with vacuum): 51 s (20 k-points) and 2.3 min (72 k-points) on 16 vCPUs (AMD EPYC).", "r²SCAN+rVV10 relaxation in a fixed cell, 12 runs (cell with vacuum): from 25 s (24 atoms, 12 k-points, 6 steps) to 7.2 min (64 atoms, 6 k-points, 11 steps) on 16 vCPUs, summing to 26 min.", "r²SCAN+rVV10 single point, 29 runs: from 9 s (24 atoms, 9 k-points, cell with vacuum) to 7.4 min (64 atoms, 35 k-points, cell with vacuum) on 16 vCPUs, summing to 66 min.", "r²SCAN+rVV10 single point (16 atoms, 72 k-points): 76 s on 4 vCPUs (Intel Xeon 6975P-C).", "r²SCAN+rVV10 single point with band energies, 4 runs (cell with vacuum): from 43 s (32 atoms, 20 k-points, bands at 20 k-points) to 2.2 min (64 atoms, 12 k-points, bands at 17 k-points) on 16 vCPUs (AMD EPYC), summing to 7.3 min.", "HSE06 single point with band energies, 2 runs (8 atoms, 75 k-points): 48 s (bands at 3 k-points) and 50 s (bands at 5 k-points) on 16 vCPUs (AMD EPYC).", "HSE06 single point (8 atoms, 75 k-points): 59 s on 16 vCPUs (Intel Xeon 6975P-C).", "r²SCAN+rVV10 single point with band energies (8 atoms, 75 k-points, bands at 1 k-point): 8 s on 4 vCPUs (AMD EPYC 9R45).", "HSE06 single point, 2 runs (24 atoms, 9 k-points, cell with vacuum): 2.8 to 3.2 min each on 16 vCPUs (Intel Xeon).", "Together these used 33 vCPU-hours and 4 s of an H100.", "These runs were for 8 cuts of its faces together."]}}